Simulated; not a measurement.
{"formula": "Tl2Te3", "space_group": "C2/c", "property": "spin–orbit splittings at the band edges", "method": {"name": "r²SCAN with spin–orbit coupling", "program": "dft", "known_error": "In our tests on 11 semiconductors with no atom heavier than tellurium, r²SCAN's split-off energies were typically 5% under the measured ones (in Carrier and Wei, arXiv:cond-mat/0403409), while its gaps are usually too narrow, and its spin splittings have had only one test against measurement (Sakano et al., arXiv:1205.3005)."}, "notes": ["The bands, and so the gap, were made self-consistent with spin–orbit coupling, with no atom moved.", "The crystal has an inversion, which with time reversal keeps every level twofold, so no band's spins are split.", "Coordinates of k are in the reciprocal axes of the conventional cell.", "The remaining notes are on the crystal's structure and ground state.", "Without spin–orbit coupling, a narrow gap in r²SCAN+rVV10 of a compound of Sb, Te, Hg or Tl can be too wide as well as too narrow.", "With spin–orbit coupling a gap in r²SCAN+rVV10 is usually too narrow, so it needn't be nearer the real one than the gap without."], "caution": "Some of these results are doubtful; see the notes after them.", "structure": {"cell": {"a": 13.274, "b": 6.563, "c": 7.997, "beta": 106.7}, "sites": [["Tl", "8f", 0.107, 0.1559, 0.4493], ["Te", "4e", 0, 0.6389, 0.25], ["Te", "8f", 0.1822, 0.3557, 0.0786]], "relaxed_in": "r²SCAN+rVV10", "starting_structure": "a calculated one from the Materials Project"}, "values": {"r²SCAN_gap_without_the_coupling_eV": 0.72, "r²SCAN_gap_with_the_coupling_eV": 0.52, "valence_top_at": "near k = (0.06, 0.01, 0.11)", "conduction_bottom_at": "near k = (0.94, 0, −0.22)", "valence_spin_splitting_meV": 0, "valence_spin_splitting_coefficient_α_eV_Å": 0, "conduction_spin_splitting_meV": 0, "conduction_spin_splitting_coefficient_α_eV_Å": 0}, "measured": ["The measured band gap is 0.68 eV, at an unstated temperature, taken here to be of the form with space group C2/c (quoted by Tao et al., arXiv:1111.0793, 2011).", "A measured gap includes the effects of vibrations and of spin–orbit coupling, which usually narrow it, and an optical one is lower again by the exciton's binding. Where the gap is indirect, a value that isn't said to be direct or indirect may be the lowest direct gap.", "Measured: band gap 0.7 eV (single crystal, conductivity and Hall effect).", "Measured: band gap 0.7 eV."], "ground_state": {"method": "r²SCAN+rVV10", "program": "dft", "energy_above_hull_meV_per_atom": 0, "magnetic_order": "none"}, "notes_on_the_results": {"notes": ["In so narrow a gap the coupling may have inverted the bands, which this calculation doesn't check.", "Without the coupling, neither edge is a threefold level that lies clear of the other bands, so no split-off energy is given.", "The remaining notes are on the crystal's structure and ground state.", "Only estimates put some other structures of this formula higher, so one may still be lower. They rest partly on a stored DFT result in the DFT code's r²SCAN, shifted by a fit to the scale of the DFT code's r²SCAN+rVV10, and partly on a structure that a learned potential relaxed, and DFT didn't."]}, "run_times": {"this_property": ["r²SCAN single point, 2 runs (10 atoms): 7 s (30 k-points) and 18 s (120 k-points) on 4 vCPUs (AMD EPYC).", "r²SCAN single point with band energies, 3 runs (10 atoms, 72 k-points): from 10 s (bands at 58 k-points) to 13 s (bands at 113 k-points) on 16 vCPUs (AMD EPYC), summing to 33 s.", "r²SCAN single point with band energies (10 atoms, 72 k-points, bands at 15 k-points): 18 s on 4 vCPUs (AMD EPYC).", "r²SCAN+SOC single point with band energies (10 atoms, 48 k-points, with a search for the band edges over many further k-points): 39 s on 16 vCPUs (AMD EPYC).", "Together these used 22 vCPU-minutes."]}}